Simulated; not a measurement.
{"formula": "C10H16B2Cl6P2", "space_group": "Cmc2_1", "property": "refractive index and optical absorption", "method": {"name": "r²SCAN+rVV10 by independent particles, moved to HSE06's gap, without excitons, local fields, phonons or spin–orbit coupling", "program": "dft", "known_error": "In our tests on three crystals of molecules or rare-gas atoms the refractive index was 6 to 9% too high, partly because their relaxed cells are denser than the measured ones."}, "notes": ["The onsets rest on HSE06's gap, which is too narrow in such crystals, and leave out excitons, which lower a real edge and so take back much of that error, or reverse it. In our two tests, that gap lay 0.3 and 0.4 eV above the measured edge of absorption.", "Coordinates of k are in the reciprocal axes of the conventional cell.", "The remaining notes are on the crystal's structure and ground state.", "In a crystal of molecules, the gap in r²SCAN+rVV10 was typically 35 to 45% narrower than by G₀W₀ in our tests."], "values": {"refractive_index_at_long_wavelengths": 1.71, "electronic_permittivity": 2.91, "refractive_index_at_589_nm": 1.73, "refractive_index_at_589_nm_by_polarisation": {"along a": 1.76, "along b": 1.74, "along c": 1.7}, "birefringence_at_long_wavelengths": 0.051, "birefringence_at_589_nm": 0.057, "abbe_number": 35, "onset_of_direct_absorption_at_1_per_μm_eV": 5.16, "onset_above_band_gap_eV": 0.0, "onset_of_direct_absorption_at_10_per_μm_eV": 5.33, "direct_absorption_at_589_nm_per_μm": 0, "efficiency_of_an_ideal_solar_cell_0.5_μm_thick_by_direct_absorption_percent": 0.0}, "structure": {"cell": {"a": 10.219, "b": 13.311, "c": 13.655}, "sites": [["C", "8b", 0.0686, 0.1174, 0], ["C", "8b", 0.0681, 0.2543, 0.1144], ["C", "8b", 0.137, 0.1862, 0.0573], ["C", "8b", 0.2208, 0.068, 0.506], ["C", "8b", 0.2225, 0.4179, 0.3585], ["H", "8b", 0.121, 0.3069, 0.1601], ["H", "8b", 0.1453, 0.1068, 0.548], ["H", "8b", 0.1522, 0.3851, 0.4097], ["H", "8b", 0.174, 0.4745, 0.3136], ["H", "8b", 0.2112, 0.4694, 0.0557], ["H", "8b", 0.2431, 0.1864, 0.0587], ["H", "8b", 0.2365, 0.1408, 0.8121], ["H", "8b", 0.2264, 0.3775, 0.9611], ["B", "4a", 0, 0.0303, 0.3487], ["B", "4a", 0, 0.3539, 0.6957], ["P", "8b", 0.148, 0.0236, 0.9263], ["Cl", "4a", 0, 0.0287, 0.7269], ["Cl", "4a", 0, 0.168, 0.3486], ["Cl", "4a", 0, 0.2828, 0.5779], ["Cl", "4a", 0, 0.491, 0.6656], ["Cl", "8b", 0.1491, 0.3231, 0.7668]], "relaxed_in": "r²SCAN+rVV10", "starting_structure": "a measured one from the Crystallography Open Database"}, "ground_state": {"method": "r²SCAN+rVV10", "program": "dft", "energy_above_hull_meV_per_atom": 35, "magnetic_order": "none"}, "notes_on_the_results": {"notes": ["Every transition is moved up by 0.86 eV, which makes the least direct gap 5.16 eV, as in HSE06. That is also its band gap.", "The transition across r²SCAN+rVV10's least direct gap, at the zone-boundary point k = (0, 1, 0), is weak: its Kane energy 2|p|²/m is 0.53 eV, as a mean over polarisations (0.00 along a, 1.2 along b and 0.41 along c). That is summed over the 2 transitions within about 0.03 eV of the lowest. The first transition at that point whose mean Kane energy is 1 eV or more lies 0.28 eV higher.", "Some polarisation reaches 1 per μm at 5.16 eV, and at 5.24 eV all of them do, a spread of 0.08 eV. By axis, it is first reached at 5.24 eV along a, 5.16 eV along b and 5.16 eV along c.", "Up to 12 eV, the mean ε₂, smoothed by 0.1 eV, has peaks of 3.3 at 5.7 eV, 0.86 at 6.5 eV, 3.2 at 9.7 eV and 4.5 at 11.4 eV."]}, "run_times": {"this_property": ["HSE06 single point with band energies (72 atoms, 8 k-points, bands at 3 k-points): 42 s on 32 vCPUs (Intel Xeon).", "r²SCAN+rVV10 single point with independent-particle optics (72 atoms, 18 k-points, 317 bands, k·p interpolation between the k-points): 65 s on 16 vCPUs (AMD EPYC).", "r²SCAN+rVV10 single point with independent-particle optics (72 atoms, 18 k-points, 1 k-point for the optics, 119 empty bands): 47 s on 16 vCPUs (AMD EPYC).", "Together these used 52 vCPU-minutes."]}}